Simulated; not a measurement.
{"formula": "CrCo2GaC", "space_group": "P4/mmm", "property": "magnetic ground state among collinear orders", "method": {"name": "r²SCAN", "program": "dft", "known_error": "On metals of V to Ni other than oxides and halides in our tests, it told rightly whether a magnet has a net moment or is an antiferromagnet in 82 of 96, made strong magnets' net moments 14% too large on average, and gave moments to 13 of 22 that have no magnetic order. Its competing phases and elements may have used any of our builds. Put on one zero, their energies agreed within 0.13 meV per atom in nine of ten, but about one magnetic run in fifty ended in another state."}, "notes": ["The moments are spins alone, and a site's is that within a sphere whose radius is about 0.4 of its atom's shortest bond.", "Moments that are too large can reverse the polarisation's sign, as they do in iron.", "r²SCAN puts the magnetic metals Cr, Fe and Co too low in energy beside many of their compounds, so one that has been made can seem unstable, most of all where that element is among its competing phases.", "In our tests r²SCAN made most magnetic metals' net moments too large, a few by over half. A weak moment can be several times too large, and even a large one may not be real."], "caution": "Some of these results are doubtful; see the notes after them.", "structure": {"cell": {"a": 3.768, "c": 3.817}, "sites": [["Cr", "1a", 0, 0, 0], ["Co", "2e", 0, 0.5, 0.5], ["Ga", "1c", 0.5, 0.5, 0], ["C", "1b", 0, 0, 0.5]], "relaxed_in": "r²SCAN", "starting_structure": "a calculated one from the Alexandria database"}, "values": {"magnetic_order": "ferromagnetic", "kind_of_order_is_decided_in_this_method": true, "net_moment_μB_per_formula_unit": 3.69, "magnetisation_T": 0.79, "site_moments_μB": {"Cr": 1.61, "Co": 0.96, "Ga": -0.09, "C": -0.1}, "spin_polarisation_at_fermi_level_percent": -39, "list_of_orders": [{"order": "parallel spins", "energy_meV_per_magnetic_atom": 0}, {"order": "spins opposed in half of the Co–Co pairs at 2.66 Å and 1/4 of the Co–Cr pairs at 2.68 Å", "energy_meV_per_magnetic_atom": 41}, {"order": "spins opposed in half of the Co–Co pairs at 2.66 Å and half of the Co–Cr pairs at 2.68 Å", "energy_meV_per_magnetic_atom": 50}, {"order": "Co opposed to Cr (spins opposed in none of the Co–Co pairs at 2.66 Å and all of the Co–Cr pairs at 2.68 Å)", "energy_meV_per_magnetic_atom": 84}, {"order": "spins opposed in all of the Co–Co pairs at 2.66 Å and half of the Co–Cr pairs at 2.68 Å", "energy_meV_per_magnetic_atom": 108}]}, "ground_state": {"method": "r²SCAN", "program": "dft", "energy_above_hull_meV_per_atom": 90}, "notes_on_the_results": {"notes": ["By their coarse meshes of k-points, the list's energies can be several meV off.", "The polarisation is averaged over about 0.1 eV, and is negative since it favours the minority spin.", "This is the lowest state found from 16 collinear starts. The list's distances and energies, per Cr or Co atom, are from rougher runs with fewer k-points, on the structure relaxed from parallel spins. With the two compared states relaxed and with the full k-points, the best other state (spins opposed in half of the Co–Co pairs at 2.66 Å and half of Co–Cr at 2.68 Å) lies 35 meV per Cr or Co atom higher. The list leaves out further states, from +58 up.", "The best other state, which lay at +50 meV per Cr or Co atom in the rougher runs, has relaxed into a structure that differs from the ground state's by a strain of up to 2.9%. A start with parallel spins that is relaxed from there reaches no clearly lower form."]}}